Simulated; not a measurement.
{"material": "amorphous Sn₇₅In₁₄W₁₁ oxide", "family": "amorphous oxide semiconductors", "design": {"base": "Sn", "second": "In", "second_percent": 14, "third": "W", "third_percent": 11, "fourth": null, "fourth_percent": 0}, "nominal_atomic_percent": {"In": 4.61, "O": 67.11, "Sn": 24.67, "W": 3.62}, "method": "One cell of this glass, which learned potentials quenched from the melt and DFT then relaxed. One cell's values scatter about the glass's. Springs kept the hot anions from pairing. So fast a quench leaves more disorder than a real glass has, and the composition may really crystallise or unmix. VASP then calculated the cells in r²SCAN+rVV10 at one k-point, without spin. A cell counts as relaxed if no force is over 0.15 eV/Å. A learned potential proposes how the ions follow a strain or a field, and directions in which it slides are pinned. That can leave one cell's modulus a fifth too high. The moduli are Voigt's averages, an upper bound. Neighbours are counted within 1.32 times the cation's usual distance to its three nearest anions, and their means are over the cations. The mean bond length averages each kind of bond's median. The formation energy is from the elements' crystals and molecules, whose runs had their own cutoff and k-meshes, with no correction. The electrons' responses are plain r²SCAN's. The spectrum is of independent electrons on a finer mesh, with the empty bands raised by HSE06's shift. Tauc's line is fitted where α is 30,000 to 200,000 per cm, and no gap is given where it ends well below the cells' lowest transitions. The index is at 633 nm, from ε∞ in a finite field, with that spectrum's dispersion.", "check_against_measurements": {"summary": "Against measurements on dense films and bulk glasses of oxides and oxynitrides, this method's mean error, and its root-mean-square error in a change, were: density 1% low and 5% (45 cases); Young's modulus 18% low and 21% (29 cases); index 1% high and 3% (34 cases); dielectric constant κ 3% low and 37% (76 cases); Tauc gap 13% low and 23% (31 cases, and 1 with no value). Over amorphous materials of all sorts, they were 1% high and 2% for 50 bond lengths, and 1% high and 13% for 53 coordination numbers. No formation energy or thermal conductivity was compared.", "properties": {"density": {"bar": "met", "least_change_taken_as_resolved": "12%"}, "Young's modulus": {"bar": "missed, with an error in a change of 21% (23% among films), against a bar of 11% and 64% for predicting no change", "least_change_taken_as_resolved": "26%"}, "refractive index": {"bar": "missed, with an error in a change of 4.1% among films, against a bar of 3.5% and 19% for predicting no change", "least_change_taken_as_resolved": "7%"}, "dielectric constant κ": {"bar": "missed, with an error in a change of 37% (45% among films), against a bar of 15% and 90% for predicting no change", "least_change_taken_as_resolved": "57%"}, "mean bond length": {"bar": "missed, with an error in a change of 2.7% among films, against a bar of 2% and 22% for predicting no change", "least_change_taken_as_resolved": "4%"}, "mean coordination number": {"bar": "missed, with an error in a change of 13% (15% among films), against a bar of 10% and 69% for predicting no change", "least_change_taken_as_resolved": "17%"}}}, "atoms_in_the_cell": {"In": 4, "O": 68, "Sn": 25, "W": 4}, "density_g_per_cm3": 6.739, "youngs_modulus_gpa": 122.759, "mean_coordination": 5.848, "mean_bond_length_angstrom": 2.058, "formation_energy_ev_per_atom": -1.797, "bulk_modulus_gpa": 112.566, "shear_modulus_gpa": 46.562, "failures": [], "structure_from_the_learned_potential": {"cubic_cell_side_angstrom": 10.911, "positions_angstrom": {"In": [[7.129, 8.014, 2.819], [8.55, 3.93, 6.67], [1.213, 10.4, 0.642], [1.662, 4.069, 5.169]], "O": [[2.437, 8.643, 8.677], [10.788, 4.349, 3.88], [6.09, 6.711, 0.151], [2.971, 7.125, 0.293], [8.237, 10.333, 6.534], [10.095, 1.862, 3.391], [8.768, 5.588, 5.262], [8.516, 7.834, 7.011], [1.822, 6.152, 4.605], [6.091, 2.052, 0.053], [10.176, 10.697, 10.368], [10.765, 2.723, 9.483], [8.54, 8.579, 9.282], [5.26, 8.904, 9.432], [8.984, 6.693, 10.868], [5.796, 6.825, 4.332], [2.874, 10.622, 6.713], [8.551, 1.989, 5.864], [4.935, 3.312, 2.648], [5.919, 8.336, 6.897], [0.437, 8.492, 0.077], [4.498, 0.816, 9.264], [7.591, 0.118, 9.4], [8.471, 1.194, 1.523], [9.935, 4.164, 1.122], [8.114, 8.093, 4.574], [0.357, 9.006, 6.956], [10.796, 7.764, 4.795], [3.244, 2.337, 0.7], [4.039, 4.767, 5.318], [6.958, 2.272, 3.935], [10.746, 0.647, 7.615], [5.466, 8.811, 1.905], [3.371, 10.094, 1.038], [3.457, 8.518, 3.526], [1.322, 1.846, 4.891], [10.742, 10.197, 2.194], [5.017, 1.857, 5.4], [2.236, 3.828, 9.108], [2.815, 2.843, 6.665], [3.238, 7.678, 6.155], [1.875, 0.453, 9.763], [7.54, 4.472, 10.453], [0.717, 1.695, 1.089], [4.341, 6.116, 8.467], [2.364, 3.462, 3.13], [1.966, 5.307, 7.066], [8.378, 9.338, 1.732], [7.383, 4.087, 2.079], [4.491, 4.595, 0.184], [10.783, 3.449, 6.546], [0.171, 6.679, 2.172], [7.128, 6.151, 8.158], [1.745, 4.456, 0.923], [0.308, 5.96, 9.74], [7.9, 10.724, 3.809], [5.499, 10.169, 4.462], [8.043, 2.459, 8.429], [3.135, 0.339, 3.656], [3.804, 5.765, 2.543], [5.392, 0.53, 2.051], [10.263, 10.68, 4.731], [10.682, 6.361, 7.313], [8.392, 6.343, 2.443], [9.281, 4.698, 8.465], [5.358, 3.625, 8.524], [6.071, 0.376, 7.234], [6.602, 4.572, 6.029]], "Sn": [[1.471, 10.293, 8.052], [4.427, 0.801, 0.282], [5.572, 3.636, 4.608], [10.03, 6.212, 3.786], [9.43, 1.185, 9.158], [0.478, 3.204, 2.368], [9.546, 9.052, 5.71], [9.381, 8.889, 0.138], [1.236, 7.223, 6.313], [6.725, 2.174, 1.941], [4.166, 8.115, 7.885], [3.122, 1.222, 5.542], [1.635, 2.415, 10.351], [6.943, 0.712, 5.416], [1.106, 6.577, 0.486], [4.637, 8.06, 0.263], [7.139, 6.724, 5.927], [6.239, 1.697, 8.854], [10.483, 1.521, 5.742], [5.925, 5.351, 9.585], [3.653, 4.337, 7.653], [9.111, 6.683, 8.656], [7.129, 9.539, 8.066], [3.77, 6.662, 4.407], [0.395, 4.533, 8.293]], "W": [[4.35, 10.035, 3.131], [3.566, 4.227, 1.655], [9.37, 0.261, 2.827], [8.443, 5.108, 0.966]]}}, "structure_relaxed_by_dft": {"cubic_cell_side_angstrom": 10.896, "positions_angstrom": {"In": [[7.123, 8.003, 2.821], [8.535, 3.928, 6.656], [1.221, 10.392, 0.644], [1.656, 4.059, 5.158]], "O": [[2.451, 8.655, 8.691], [10.76, 4.331, 3.883], [6.068, 6.739, 0.153], [2.995, 7.088, 0.294], [8.227, 10.322, 6.549], [10.074, 1.839, 3.389], [8.741, 5.578, 5.245], [8.505, 7.813, 7.008], [1.801, 6.142, 4.588], [6.093, 2.074, 0.055], [10.168, 10.674, 10.345], [10.751, 2.717, 9.47], [8.536, 8.581, 9.272], [5.272, 8.916, 9.406], [8.98, 6.691, 10.856], [5.782, 6.799, 4.322], [2.873, 10.609, 6.71], [8.531, 1.981, 5.865], [4.921, 3.303, 2.646], [5.911, 8.331, 6.877], [0.464, 8.478, 0.068], [4.486, 0.822, 9.255], [7.566, 0.125, 9.411], [8.469, 1.189, 1.507], [9.912, 4.116, 1.114], [8.074, 8.103, 4.588], [0.369, 8.999, 6.945], [10.769, 7.755, 4.778], [3.248, 2.326, 0.71], [4.029, 4.767, 5.311], [6.962, 2.276, 3.936], [10.727, 0.648, 7.596], [5.477, 8.815, 1.906], [3.392, 10.06, 1.028], [3.444, 8.499, 3.509], [1.318, 1.828, 4.873], [10.746, 10.158, 2.201], [5.009, 1.86, 5.387], [2.245, 3.813, 9.081], [2.816, 2.831, 6.651], [3.225, 7.676, 6.141], [1.876, 0.469, 9.751], [7.529, 4.479, 10.444], [0.725, 1.679, 1.089], [4.329, 6.123, 8.439], [2.352, 3.454, 3.122], [1.96, 5.302, 7.055], [8.385, 9.329, 1.739], [7.366, 4.098, 2.09], [4.495, 4.588, 0.178], [10.77, 3.439, 6.531], [0.169, 6.637, 2.147], [7.105, 6.156, 8.166], [1.74, 4.425, 0.899], [0.323, 5.935, 9.718], [7.867, 10.697, 3.795], [5.488, 10.15, 4.472], [8.033, 2.465, 8.422], [3.136, 0.349, 3.632], [3.78, 5.751, 2.542], [5.405, 0.528, 2.059], [10.227, 10.652, 4.711], [10.659, 6.353, 7.296], [8.386, 6.343, 2.447], [9.265, 4.69, 8.45], [5.342, 3.624, 8.52], [6.055, 0.386, 7.223], [6.575, 4.564, 6.036]], "Sn": [[1.468, 10.287, 8.053], [4.445, 0.807, 0.29], [5.564, 3.636, 4.594], [10.023, 6.196, 3.776], [9.414, 1.183, 9.145], [0.46, 3.173, 2.379], [9.527, 9.035, 5.715], [9.391, 8.868, 0.141], [1.224, 7.211, 6.292], [6.732, 2.178, 1.943], [4.16, 8.12, 7.864], [3.12, 1.215, 5.522], [1.636, 2.431, 10.347], [6.938, 0.709, 5.413], [1.123, 6.557, 0.472], [4.621, 8.099, 0.258], [7.123, 6.719, 5.922], [6.229, 1.705, 8.843], [10.46, 1.514, 5.717], [5.9, 5.357, 9.588], [3.649, 4.335, 7.632], [9.09, 6.67, 8.651], [7.109, 9.53, 8.073], [3.753, 6.655, 4.397], [0.392, 4.518, 8.275]], "W": [[4.353, 10.019, 3.127], [3.556, 4.212, 1.646], [9.346, 0.223, 2.814], [8.44, 5.103, 0.972]]}}, "run_times": ["melt and quench on the learned potential PET-MAD-S 1.6 (with VASP's single points, to correct its pressure), 6 runs (101 to 102 atoms): 2,443 to 4,590 s each on 16 vCPUs (AMD EPYC, Intel Xeon).", "r²SCAN+rVV10 relaxation in VASP, 6 runs (101 to 102 atoms): 483 to 4,520 s each on 16 vCPUs (AMD EPYC, Intel Xeon).", "r²SCAN response to a field in VASP, 4 runs (101 to 102 atoms): 2,982 to 5,132 s each on 16 vCPUs (AMD EPYC).", "r²SCAN+rVV10 force constants in VASP, 4 runs (101 to 102 atoms): 940 to 1,367 s each on 16 vCPUs (AMD EPYC).", "r²SCAN+rVV10 elastic constants in VASP, 6 runs (101 to 102 atoms): 1,301 to 2,287 s each on 16 vCPUs (AMD EPYC).", "HSE06 levels in VASP, 4 runs (101 to 102 atoms): 250 to 651 s each on 16 vCPUs (AMD EPYC).", "r²SCAN optical spectrum in VASP, 4 runs (101 to 102 atoms): 1,085 to 2,146 s each on 16 vCPUs (AMD EPYC, Intel Xeon)."]}